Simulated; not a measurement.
{"material": "amorphous Fe₅₂P₂₂Co₁₈B₈", "nominal_atomic_percent": {"B": 8.0, "Co": 18.0, "Fe": 52.0, "P": 22.0}, "how_its_cells_were_made": "The learned potential PET-OMat-S 1.0 cooled 4 melts of about 100 atoms (starting temperature 2500 to 2600 K) at 68 to 73 K/ps, with its pressure corrected to DFT's, to 45% of their starting temperature, and then to 300 K in a few ps. VASP, in r²SCAN at one k-point, with collinear spin from a ferromagnetic start, then relaxed each glass's atoms and volume at 0 K. So fast a quench leaves more disorder than a real glass has, and the composition may really crystallise or unmix.", "cell": "Number 1 of 4. One cell's values scatter about the glass's.", "atoms_in_the_cell": {"B": 8, "Co": 18, "Fe": 52, "P": 22}, "structure": {"method": "A learned potential's quench, relaxed in r²SCAN by VASP.", "cubic_cell_side_angstrom": 10.362, "positions_angstrom": {"B": [[9.21, 7.19, 9.01], [1.9, 8.23, 1.83], [5.99, 0.8, 8.11], [4.6, 1.75, 7.97], [4.77, 9.62, 2.87], [3.03, 6.8, 9.44], [5.71, 4.74, 7.17], [8.14, 10.23, 4.91]], "Co": [[3.45, 2.15, 6.25], [9.07, 2.42, 7.97], [4.31, 3.71, 8.18], [7.62, 6.87, 4.33], [10.18, 7.18, 7.16], [1.34, 1.64, 4.29], [2.34, 6.29, 1.04], [9.88, 1.06, 10.09], [5.94, 2.76, 6.5], [9.61, 1.04, 5.71], [3.2, 6.57, 5.12], [6.52, 2.59, 8.78], [1.64, 4.44, 4.46], [0.19, 5.18, 2.39], [5.96, 3.73, 2.92], [1.49, 1.67, 1.27], [7.43, 7.2, 1.81], [5.92, 9.23, 8.5]], "Fe": [[8.39, 8.68, 7.68], [2.16, 4.89, 9.08], [9.54, 3.32, 1.09], [2.37, 7.78, 7.66], [8.55, 5.66, 10.35], [5.41, 6.0, 3.37], [5.17, 0.9, 10.04], [6.95, 4.55, 5.05], [0.05, 9.07, 9.12], [3.48, 3.15, 3.21], [3.7, 0.71, 3.96], [3.25, 10.16, 8.19], [1.6, 5.49, 6.75], [8.16, 4.92, 2.76], [8.23, 9.35, 3.02], [6.18, 10.32, 4.21], [3.22, 10.03, 1.67], [7.64, 0.39, 9.37], [5.66, 6.44, 5.82], [1.15, 1.34, 7.6], [4.31, 8.7, 4.8], [4.22, 4.42, 5.49], [6.15, 9.44, 1.22], [2.33, 8.54, 10.24], [6.2, 4.94, 9.44], [9.46, 8.55, 5.06], [9.49, 3.32, 4.04], [0.35, 3.35, 6.23], [4.13, 6.06, 7.74], [5.6, 1.31, 2.29], [7.74, 8.15, 10.01], [1.27, 7.0, 3.34], [9.84, 5.58, 5.04], [7.42, 1.86, 4.33], [2.5, 3.9, 1.08], [9.93, 5.0, 8.29], [0.79, 9.44, 6.66], [3.78, 7.72, 2.58], [5.24, 7.09, 0.06], [6.8, 8.67, 5.87], [7.71, 4.6, 7.39], [3.0, 2.11, 9.43], [0.65, 9.79, 1.6], [2.0, 9.23, 3.86], [0.72, 2.96, 9.44], [7.42, 0.56, 6.7], [6.57, 6.91, 8.09], [5.22, 3.25, 0.56], [9.55, 1.24, 2.36], [10.1, 7.58, 0.97], [4.92, 0.17, 6.44], [0.87, 6.85, 9.3]], "P": [[4.4, 9.16, 10.08], [9.46, 0.32, 7.82], [4.64, 8.18, 7.04], [4.04, 5.06, 10.09], [3.66, 1.86, 1.28], [0.49, 5.06, 0.25], [9.34, 7.0, 3.06], [8.34, 2.92, 6.02], [8.15, 6.65, 6.41], [6.13, 8.17, 3.32], [1.61, 0.31, 9.86], [6.4, 5.34, 1.31], [8.76, 9.82, 0.86], [5.18, 2.27, 4.54], [0.94, 3.14, 2.74], [2.2, 3.4, 7.5], [8.26, 3.54, 9.59], [2.55, 0.2, 5.86], [3.15, 5.47, 3.07], [1.25, 7.51, 5.53], [7.76, 2.66, 2.29], [10.32, 10.28, 3.96]]}}, "density": {"method": "The volume that VASP's r²SCAN gave after the learned potential's quench.", "known_error": "Against 31 measured amorphous metals it was 3% high on average, and its root-mean-square error in a change was 9%.", "g_per_cm3": 7.06}}